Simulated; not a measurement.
{"formula": "CsPbBO3", "space_group": "P2_13", "property": "band gap under pressure", "method": {"name": "r²SCAN, from cells of slightly less and more volume with the shape and atoms relaxed, at 0 K", "program": "dft", "known_error": "In our tests of r²SCAN on nine mostly stiff crystals without moments, the gap's dE/d ln V was on average 1.0 eV from the measured one and its dE/dP 7 meV per GPa, though a soft crystal's error per GPa can be many times that."}, "notes": ["The slopes leave out spin–orbit coupling, which can change them.", "The remaining notes are on the crystal's structure and ground state.", "The gap in r²SCAN is typically 20 to 30% too narrow, by our tests.", "With spin–orbit coupling a gap in r²SCAN is usually too narrow, so it needn't be nearer the real one than the gap without."], "caution": "Some of these results are doubtful; see the notes after them.", "values": {"gap_slope_with_pressure_meV_per_GPa": -27.8, "gap_slope_with_log_volume_eV": 0.51, "least_direct_gap_slope_with_log_volume_eV": null, "hydrostatic_bulk_modulus_GPa": 18.5}, "structure": {"cell": {"a": 8.016}, "sites": [["Cs", "4a", 0.066, 0.066, 0.066], ["Pb", "4a", 0.445, 0.445, 0.445], ["B", "4a", 0.8232, 0.8232, 0.8232], ["O", "12b", 0.0354, 0.2461, 0.7378]], "relaxed_in": "r²SCAN", "starting_structure": "a guess, made by putting other elements into another crystal's structure, and relaxing or resizing it with learned potentials"}, "ground_state": {"method": "r²SCAN", "program": "dft", "energy_above_hull_meV_per_atom": 4, "band_gap_eV": 3.95, "band_gap_with_spin_orbit_eV": 3.76, "magnetic_order": "none"}, "notes_on_the_results": {"notes": ["With 2% less and more volume (steps of 0.02 in ln V), and the shape and atoms relaxed, the pressure changes by +0.37 and −0.36 GPa, which is a bulk modulus of 18.5 GPa.", "The r²SCAN gap changes by −11 meV when squeezed and by +9 meV when stretched, so dE/d ln V is 0.51 eV and dE/dP is −27.8 meV per GPa.", "The least direct gap changes by −18 meV when squeezed and by +6 meV when stretched. Those make no single slope. The squeezed side alone gives a dE/d ln V of 0.92 eV and the stretched side 0.28, and neither counts as a result.", "Its elastic constants give a hydrostatic bulk modulus of 17.3 GPa instead, so the modulus and any slopes are rough.", "A slope of under 1 eV in the volume is within the method's error, so even its sign is unsure."]}, "run_times": {"this_property": ["r²SCAN relaxation in a fixed cell, 3 runs (24 atoms, 5×5×5 k-mesh): from 10 s (4 steps) to 88 s (5 steps) on 16 vCPUs, summing to 1.9 min.", "r²SCAN single point with band energies, 3 runs (24 atoms, 3×3×3 k-mesh, bands at 23 k-points): 14 to 16 s each on 16 vCPUs (Intel Xeon), summing to 46 s.", "Together these used 42 vCPU-minutes."]}}